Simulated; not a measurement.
{"formula": "FeCl4", "space_group": "Cmmm", "property": "magnetic ground state among collinear orders", "method": {"name": "r²SCAN+U+rVV10 (U = 2.5 eV on Fe)", "program": "dft", "known_error": "On oxides and halides with a U in our tests, it told rightly whether a magnet has a net moment or is an antiferromagnet in 158 of 184, missed measured ordered moments by 0.3 μB on average, and gave an order to 10 of 11 that really have none. Its competing phases and elements may have used any of our builds. Put on one zero, their energies agreed within 0.13 meV per atom in nine of ten, but about one magnetic run in fifty ended in another state."}, "notes": ["The moments are spins alone, and a site's is that within a sphere whose radius is about 0.4 of its atom's shortest bond.", "A label such as Cl2 counts that element's sites, in the structure's order."], "caution": "Some of these results are doubtful; see the notes after them.", "values": {"magnetic_order": "antiferromagnetic", "kind_of_order_is_decided_in_this_method": false, "net_moment_μB_per_formula_unit": 0.0, "site_moments_μB": {"Fe": [3.82, -3.82], "Cl2": [0.13, -0.13], "Cl1": [0.11, -0.11]}, "list_of_orders": [{"order": "the ground state's order (spins opposed in none of the Fe–Fe pairs at 3.43 Å and all at 5.82 Å)", "energy_meV_per_magnetic_atom": -4.7}, {"order": "parallel spins", "energy_meV_per_magnetic_atom": 0}, {"order": "spins opposed in half of the Fe–Fe pairs at 3.43 Å and none at 5.82 Å", "energy_meV_per_magnetic_atom": 13.6}, {"order": "spins opposed in half of the Fe–Fe pairs at 3.43 Å and all at 5.82 Å", "energy_meV_per_magnetic_atom": 14.2}, {"order": "spins opposed in all of the Fe–Fe pairs at 3.43 Å and none at 5.82 Å", "energy_meV_per_magnetic_atom": 25}]}, "structure": {"cell": {"a": 7.284, "b": 9.061, "c": 3.433}, "sites": [["Fe", "2d", 0, 0, 0.5], ["Cl", "4h", 0.3134, 0, 0.5], ["Cl", "4i", 0, 0.1832, 0]], "relaxed_in": "r²SCAN+U+rVV10 (U = 2.5 eV on Fe)", "starting_structure": "a calculated one from the Materials Project"}, "ground_state": {"method": "r²SCAN+U+rVV10", "program": "dft", "energy_above_hull_meV_per_atom": 178}, "notes_on_the_results": {"notes": ["By their coarse meshes of k-points, the list's energies can be several meV off.", "The magnetic order is undecided, since the lowest states are too close to rank with confidence. One of them has a net moment of 4.0 μB per formula unit, and the values are for another. Spins are parallel out to 3.43 Å, and opposed in all of the Fe–Fe pairs at 5.81 Å and in all at 6.75 Å. The spins form alternating (010) layers, 4.5 Å apart.", "This is the lowest state found from 13 collinear starts. The list's distances and energies, per Fe, are from rougher runs with fewer k-points, on the structure relaxed from parallel spins. With the two compared states relaxed and with the full k-points, this state lies 3.4 meV per Fe below parallel spins. The list leaves out further states, from +32 up.", "The electrons with a U may settle in several states, and this is the lowest that a search found in this cell.", "The crystal comes out as a metal with its U, which suits insulators: a U favours moments, and an order of charges or orbitals that would open a gap can be missed."]}}